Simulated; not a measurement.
{"formula": "GeO2", "space_group": "P4_2/mnm", "property": "a dopant's or impurity's charge states, levels and formation energy", "of": {"defect": "Pd on Ge's site"}, "series": ["Guests on Ge's site in GeO2 (P4_2/mnm)", "Pd on Ge's site in different crystals"], "results": {"r²SCAN": {"method": {"name": "r²SCAN supercell at one k-point, searched from several starting structures in PBEsol, corrected for its size, and set against HSE06's band edges, with the energies of the states that are stable or nearly so from a larger supercell of 234 atoms", "program": "VASP 6.6.1 for the supercells and the alignment of the band edges, and our DFT code for the host's permittivities, gap in HSE06 and competing phases, with our own scripts for the search, the relaxations and the size correction", "known_error": "As it's run here, against 33 measured levels of 4d and 5d metals on a site (21 in Si or Ge), this method was 0.18 eV off on average, or 14% of the gap (35% at worst), and mostly too high, where guessing mid-gap is 26% off. Any that it didn't find in the gap (5) count as at its edge. That passed our mark. The tests of the method as it's run here weren't blind: the calculation, and our rules for which values count, were refined after results on those cases had been seen, though nothing was fitted to them. Formation energies were checked only for 8 interstitial 3d metals in Si, and were 0.43 eV (16%) from measured ones on average, and mostly too low.", "formation_energies": "They are VASP's, all lowered by 0.09 eV, which is our DFT code's difference from it on single points at a charge of 0, each with its own elements. That is because VASP's PAW files here are lighter. At a charge of −1 the shifted energy still lies about 0.12 eV above our DFT code's."}, "values": {"host_band_gap_in_HSE06_eV": 3.76, "stable_charges": [0, -1], "transition_levels": [{"charges": "0/-1", "above_valence_band_eV": 3.27, "below_conduction_band_eV": 0.48}], "formation_energy_with_fermi_level_at_valence_band_top_eV": {"0": 1.09, "-1": 4.37, "-2": 8.49}, "formation_energy_with_fermi_level_in_mid_gap_eV": 1.09, "growth_for_these_energies": {"favours_the_defect": "most", "chemical_potentials_from_elements_at_0_K_eV": {"Pd": -0.08, "Ge": -3.25}, "in_equilibrium_with": ["O₂ gas at 1000 K and 1 bar", "solid PdO from the Materials Project"]}, "unpaired_electrons": {"0": 0, "-1": 1}, "capture_of_a_carrier": {"charge_before": -1, "captures": "hole", "zero_phonon_line_eV": 3.27, "relaxation_energy_eV": 0.91, "mean_phonon_energy_meV": 88, "huang_rhys_factor": 10.3, "classical_barrier_to_nonradiative_capture_eV": 1.54, "emission_peak_if_radiative_eV": 2.36, "emission_width_at_300_K_eV": 0.69}}, "bader_charges": {"method": "Bader's partition of r²SCAN's density in our DFT code, on VASP's structures and spins, in units of e. They are usually much smaller than formal charges.", "by_the_cell's_charge": {"0": {"guest": 1.63, "atom_that_it_replaces": 2.61, "nearest_neighbours": [{"element": "O", "count": 6, "mean_charge": -1.15, "in_the_perfect_crystal": -1.3}]}, "−1": {"guest": 1.42, "atom_that_it_replaces": 2.61, "nearest_neighbours": [{"element": "O", "count": 6, "mean_charge": -1.21, "in_the_perfect_crystal": -1.3}]}}}, "second_code": {"method": "Our DFT code repeated the stable states in r²SCAN as single points on VASP's structures and spins, with its own PAW files and its own energies of the elements. It then searched each for a lower electronic state, with the spin free and the atoms held. The structures, the band edges, any change in a larger supercell and any hydrogen-like estimate are taken from the first calculation, so those aren't checked.", "levels_above_valence_band": {"(0/−1)": {"VASP_eV": 3.27, "dft_eV": 3.16, "difference_as_percent_of_the_gap": -3.1}}, "formation_energy_from_the_elements_in_mid_gap": {"VASP_eV": 4.36, "dft_eV": 4.26, "difference_as_percent": -2.1}, "search_by_charge": {"0": "It found no state more than 0.05 eV lower.", "−1": "It found no state more than 0.05 eV lower."}}, "g0w0": {"method": "Our DFT code ran G₀W₀ from r²SCAN, without spin–orbit coupling, on the host's own cell, with a k-mesh of 5×3×3, and on the defect's closed shells, with the supercell's 96 sites and one k-point. A closed shell's quasiparticle gives the level with the atoms held, and our own code corrects that for the cell's size, taking its charge as a point. VASP's energy of the relaxation that follows is added where an electron leaves, and subtracted where one arrives. A level that takes several electrons at once is the mean of its steps. These levels weren't converged in the cell's size or checked against measurements, and a d or f level can depend strongly on the functional from which G₀W₀ starts.", "host's_gap_eV": 4.47, "levels": {"(0/−1)": {"r²SCAN's_level_as_percent_of_HSE06's_gap": 87, "G₀W₀'s_level_above_its_valence_band_eV": 3.4, "as_percent_of_its_gap": 76, "steps": [{"from_charge": 0, "to_charge": -1, "G₀W₀'s_level_with_the_atoms_held_eV": 4.23, "r²SCAN's_relaxation_energy_eV": 0.8, "change_in_a_larger_supercell_eV": -0.02}]}}}}, "HSE06": {"method": {"name": "HSE06 supercell at one k-point, with the atoms relaxed from where r²SCAN left them after a search in PBEsol, and corrected for its size, with r²SCAN's changes of energy in a larger supercell of 234 atoms", "program": "Our DFT code, after the semilocal runs in VASP 6.6.1, with our own scripts for the search, the relaxations and the size correction", "known_error": "As it's run here, against 33 measured levels of 4d and 5d metals on a site (21 in Si or Ge), this method was 0.12 eV off on average, or 10% of the gap (32% at worst), and mostly too high, where guessing mid-gap is 26% off. Any that it didn't find in the gap (6) count as at its edge. That passed our mark. The tests of the method as it's run here weren't blind: the calculation, and our rules for which values count, were refined after results on those cases had been seen, though nothing was fitted to them."}, "values": {"host_band_gap_eV": 3.78, "stable_charges": [0, -1], "transition_levels": [{"charges": "0/-1", "above_valence_band_eV": 2.9, "below_conduction_band_eV": 0.88}], "capture_of_a_carrier": {"charge_before": -1, "captures": "hole", "zero_phonon_line_eV": 2.9, "relaxation_energy_eV": 1.0, "mean_phonon_energy_meV": 85, "huang_rhys_factor": 11.8, "classical_barrier_to_nonradiative_capture_eV": 0.9, "emission_peak_if_radiative_eV": 1.9, "emission_width_at_300_K_eV": 0.71}}}, "DD-RSH-CAM": {"method": {"name": "DD-RSH-CAM supercell at one k-point, with the atoms relaxed from where r²SCAN left them after a search in PBEsol, and corrected for its size, with r²SCAN's changes of energy in a larger supercell of 234 atoms", "program": "Our DFT code, after the semilocal runs in VASP 6.6.1, with our own scripts for the search, the relaxations and the size correction", "known_error": "As it's run here, against 31 measured levels of 4d and 5d metals on a site (21 in Si or Ge), this method was 0.17 eV off on average, or 13% of the gap (32% at worst), and mostly too high, where guessing mid-gap is 25% off. Any that it didn't find in the gap (6) count as at its edge. That passed our mark. It gave no value for 2 more. The tests of the method as it's run here weren't blind: the calculation, and our rules for which values count, were refined after results on those cases had been seen, though nothing was fitted to them."}, "values": {"host_band_gap_eV": 5.19, "stable_charges": [0, -1, -2], "further_charges_may_be_stable": true, "transition_levels": [{"charges": "0/-1", "above_valence_band_eV": 3.49, "below_conduction_band_eV": 1.71}, {"charges": "-1/-2", "above_valence_band_eV": 4.31, "below_conduction_band_eV": 0.88}], "capture_of_a_carrier": {"charge_before": -1, "captures": "hole", "zero_phonon_line_eV": 3.49, "relaxation_energy_eV": 1.12, "mean_phonon_energy_meV": 85, "huang_rhys_factor": 13.2, "classical_barrier_to_nonradiative_capture_eV": 1.25, "emission_peak_if_radiative_eV": 2.37, "emission_width_at_300_K_eV": 0.75}}}}, "agreement": "The functionals r²SCAN, HSE06 and DD-RSH-CAM agree that this defect can turn negative (an acceptor level), but not on its charges: in r²SCAN and HSE06 it is stable at a charge of 0 and −1; in DD-RSH-CAM at 0, −1 and −2. A level counts here however deep it is, and needn't dope the crystal. Further charges may be stable in DD-RSH-CAM. The one level that can be compared is (0/−1): r²SCAN, HSE06 and DD-RSH-CAM put it 87%, 77% and 67% of the way up their gaps, and differ by 20% of the gap. These results aren't independent: the hybrids start from r²SCAN's structures and spins, or from each other's, and try no other charge, and r²SCAN takes HSE06's band edges.", "formation_energy_from_the_elements_in_mid_gap": {"about": "The guest comes from its element at 0 K, and any atom that it replaces returns to its own, so no compound limits their chemical potentials. The Fermi level is in the middle of HSE06's gap, and each method has its own lowest charge there. The elements have r²SCAN's structures and magnetic orders in each method, but for weak moments and moves worth under 0.05 eV, and any change that r²SCAN found in a larger supercell is added in each. Unless it's noted otherwise, the r²SCAN and rev-vdW-DF2 values are VASP's, shifted by our DFT code's difference from it on single points in r²SCAN. The HSE06 value comes from the same code and supercells as its levels, with no dispersion forces. The rev-vdW-DF2 value comes from single points in VASP on r²SCAN's structures and spins, at each charge within 0.5 eV of the lowest in r²SCAN. HSE06's and rev-vdW-DF2's formation energies haven't been checked against measurements. HSE06's value rests on elemental Pd, and a hybrid is poorly suited to a metal with partly filled d bands.", "r²SCAN": {"program": "VASP, shifted towards our DFT code", "charge": 0, "energy_eV": 4.26}, "HSE06": {"program": "our DFT code", "charge": 0, "energy_eV": 4.35, "by_charge_with_fermi_level_at_valence_band_top_eV": {"0": 4.35, "−1": 7.25}}, "rev-vdW-DF2": {"program": "VASP, shifted towards our DFT code", "charge": 0, "energy_eV": 4.19}, "agreement": {"on_the_sign": "they agree", "spread_eV": 0.16, "spread_as_percent_of_the_mean_size": 4}}, "explaining_quantities": {"about": "These are for the first supercell, and the charges that came out stable, except those whose energy is only an estimate. Each functional relaxes from the last one's structure, and stops once it's predicted to gain under 8 meV more (16 in r²SCAN, after its first step), so distances may be a few hundredths of an Å off its own minimum, or still the last one's. One k-point can split bonds that should be equal, by as much as 6% for a soft centre in a narrow gap, and so a splitting of that size doesn't show a real distortion. A guest's move off its site may be false too. Orbitals are Kohn–Sham ones at the supercell's one k-point, which misses the band edges, and count from that functional's own valence-band top with no correction for the cell's charge, so they aren't transition levels. The nearest atoms needn't all be bonded.", "host_band_edges_on_r²SCAN's_structure_with_the_mean_potentials_aligned": {"r²SCAN": {"valence_band_top_eV": 0.0, "conduction_band_bottom_eV": 2.48}, "HSE06": {"valence_band_top_eV": -0.94, "conduction_band_bottom_eV": 2.82}}, "host_static_permittivity_in_r²SCAN_principal_values": [10.5, 14.3, 14.3], "r²SCAN": {"moments_and_shares": "within VASP's atomic spheres", "nearest_atoms_of_the_replaced_atom_Å": {"O": [1.88, 1.88, 1.88, 1.88, 1.9, 1.9]}, "by_charge": {"0": {"nearest_atoms_Å": {"O": [1.96, 1.96, 1.96, 1.96, 1.96, 1.96]}, "guest_off_its_site_Å": 0.0, "largest_move_of_a_host_atom_Å": 0.09, "the_cell's_moment_μB": 0, "highest_filled_orbital": {"eV": -0.17, "percent_on_the_guest": 8}, "lowest_empty_orbital": {"eV": 2.28, "percent_on_the_guest": 52}}, "-1": {"nearest_atoms_Å": {"O": [1.99, 1.99, 1.99, 1.99, 2.06, 2.06]}, "guest_off_its_site_Å": 0.0, "largest_move_of_a_host_atom_Å": 0.16, "the_cell's_moment_μB": 1, "moment_on_the_guest_μB": 0.64, "highest_filled_orbital": {"eV": 2.15, "percent_on_the_guest": 55}, "lowest_empty_orbital": {"eV": 2.79, "percent_on_the_guest": 57}}}}, "HSE06": {"moments_and_shares": "Hirshfeld's and Voronoi's, in our DFT code", "nearest_atoms_of_the_replaced_atom_Å": {"O": [1.88, 1.88, 1.88, 1.88, 1.91, 1.91]}, "by_charge": {"0": {"nearest_atoms_Å": {"O": [1.94, 1.94, 1.94, 1.95, 1.95, 1.95]}, "guest_off_its_site_Å": 0.0, "largest_move_of_a_host_atom_Å": 0.08, "the_cell's_moment_μB": 0, "highest_filled_orbital": {"eV": -0.2, "percent_on_the_guest": 0}, "lowest_empty_orbital": {"eV": 3.73, "percent_on_the_guest": 47}}, "-1": {"nearest_atoms_Å": {"O": [1.97, 1.97, 1.98, 1.98, 2.08, 2.08]}, "guest_off_its_site_Å": 0.0, "largest_move_of_a_host_atom_Å": 0.16, "the_cell's_moment_μB": 1, "moment_on_the_guest_μB": 0.65, "highest_filled_orbital": {"eV": 1.95, "percent_on_the_guest": 45}, "lowest_empty_orbital": {"eV": 4.37, "percent_on_the_guest": 52}}}}, "DD-RSH-CAM": {"moments_and_shares": "Hirshfeld's and Voronoi's, in our DFT code", "nearest_atoms_of_the_replaced_atom_Å": {"O": [1.87, 1.87, 1.87, 1.87, 1.92, 1.92]}, "by_charge": {"+2": {"is_settled": false, "nearest_atoms_Å": {"O": [1.88, 1.91, 1.91, 1.94, 1.94, 1.97]}, "guest_off_its_site_Å": 0.18, "largest_move_of_a_host_atom_Å": 0.92, "the_cell's_moment_μB": 0, "highest_filled_orbital": {"eV": -0.22, "percent_on_the_guest": 0}, "lowest_empty_orbital": {"eV": 4.85, "percent_on_the_guest": 46}}, "0": {"nearest_atoms_Å": {"O": [1.94, 1.94, 1.94, 1.94, 1.95, 1.95]}, "guest_off_its_site_Å": 0.0, "largest_move_of_a_host_atom_Å": 0.08, "the_cell's_moment_μB": 0, "highest_filled_orbital": {"eV": -0.21, "percent_on_the_guest": 0}, "lowest_empty_orbital": {"eV": 5.33, "percent_on_the_guest": 47}}, "-1": {"nearest_atoms_Å": {"O": [1.97, 1.97, 1.98, 1.98, 2.09, 2.09]}, "guest_off_its_site_Å": 0.0, "largest_move_of_a_host_atom_Å": 0.17, "the_cell's_moment_μB": 1, "moment_on_the_guest_μB": 0.69, "highest_filled_orbital": {"eV": 1.64, "percent_on_the_guest": 39}, "lowest_empty_orbital": {"eV": 5.91, "percent_on_the_guest": 53}}, "-2": {"nearest_atoms_Å": {"O": [2.09, 2.09, 2.1, 2.1, 2.1, 2.1]}, "guest_off_its_site_Å": 0.0, "largest_move_of_a_host_atom_Å": 0.23, "the_cell's_moment_μB": 2, "moment_on_the_guest_μB": 1.48, "highest_filled_orbital": {"eV": 2.11, "percent_on_the_guest": 43}, "lowest_empty_orbital": {"eV": 6.54, "percent_on_the_guest": 1}}}}}, "structure": {"host": {"relaxed_in": "r²SCAN", "relaxed_by": "our DFT code", "cell": {"a": 4.412, "c": 2.87}, "sites": [["Ge", "2a", 0, 0, 0], ["O", "4f", 0.3061, 0.3061, 0]], "starting_structure": "a measured one from the Crystallography Open Database"}, "defect_in_r²SCAN": {"supercell_vectors_Å": [[0.0, 8.823, -5.74], [8.823, 0.0, -5.74], [-8.823, 0.0, -5.74]], "the_16_nearest_atoms_from_the_guest_by_charge_Å": {"0": [["O", 1.38, 1.38, 0.0], ["O", -1.38, -1.38, 0.0], ["O", -0.88, 0.88, -1.52], ["O", 0.88, -0.88, -1.52], ["O", -0.88, 0.88, 1.52], ["O", 0.88, -0.88, 1.52], ["Ge", 0.0, 0.0, -2.9], ["Ge", 0.0, 0.0, 2.91], ["O", -3.05, 1.34, 0.0], ["O", 3.05, -1.34, 0.0], ["O", -1.34, 3.05, 0.0], ["O", 1.34, -3.06, 0.0], ["Ge", -2.21, 2.21, -1.44], ["Ge", -2.21, 2.21, 1.44], ["Ge", 2.21, -2.22, -1.44], ["Ge", 2.21, 2.21, -1.45]], "-1": [["O", -0.89, 0.89, -1.54], ["O", 0.89, -0.89, 1.54], ["O", -0.89, 0.89, 1.54], ["O", 0.89, -0.9, -1.54], ["O", 1.46, 1.46, 0.0], ["O", -1.46, -1.46, 0.0], ["Ge", 0.0, 0.0, -2.89], ["Ge", 0.0, 0.0, 2.89], ["O", -3.06, 1.34, 0.0], ["O", 3.06, -1.34, 0.0], ["O", -1.35, 3.06, 0.0], ["O", 1.34, -3.06, 0.0], ["Ge", -2.2, 2.2, -1.44], ["Ge", 2.2, -2.2, 1.44], ["Ge", -2.2, 2.2, 1.44], ["Ge", 2.2, -2.2, -1.44]]}}}, "notes": {"on all the methods": ["Charges from +2 to −4 were calculated, in a supercell of 96 atoms whose images lie 10.5 Å apart. There, at one mean-value k-point, away from Γ, VASP relaxed 43 defect structures with PBEsol, and then, with r²SCAN, the best at each charge that the defect held. A relaxation stops, often at its first step in the second functional, once it is predicted to gain under 4 meV more in the first or 8 meV in the second (16 after its first step), and that gain is counted. One that runs out of steps may have up to 50 meV left. The size correction (after Kumagai and Oba) uses a static permittivity of 10.5 to 14.3 by axis. Of the structures in PBEsol, 12 began from random distortions, at charges of 0, −1 and −2. Where PBEsol left other forms near the best there, the lowest few were relaxed in r²SCAN too. That stage found no clearly lower state that is counted.", "Only the nearest neighbours are listed, so longer bonds may be left out.", "Every value leaves out spin–orbit coupling, which in r²SCAN hardly changes the host's gap.", "The host was relaxed with its symmetry kept. On a coarser k-mesh that both codes took, VASP's gap with the supercell's PAW files differs from our DFT code's in HSE06 by −0.042 eV (−1.1%), and in DD-RSH-CAM by −0.134 eV (−2.6%). The conduction-band bottom is set by our DFT code's gap, so depths below it from VASP's cells would change by as much against VASP's own.", "DD-RSH-CAM's share of exact exchange comes from the electronic permittivity in r²SCAN, and wasn't made self-consistent. Fitted to the screening in the random-phase approximation on r²SCAN's bands, its inverse range is 1.53 Å⁻¹.", "The search can still miss a lower structure. In 91 settled defects of a random sample, twelve further random starting structures at each charge that they held lowered the least energy at some Fermi level by over 0.1 eV in 11, in r²SCAN's first supercell. The median of those falls was 0.4 eV (17% of the gap), and the largest 1.9 eV. Counting unstable charges too, 27 of 424 states fell by over 0.1 eV. This record's values include no such further random structures.", "To scale any error here, 0.1 eV is 2.7% of this crystal's gap in HSE06. The tests and other runs of ours that the methods' notes cite mostly used earlier builds of the programs."], "on r²SCAN": ["Aligned by the mean electrostatic potential, HSE06's valence-band top lies 0.94 eV below r²SCAN's, and its conduction-band bottom 0.34 eV above r²SCAN's, whose gap is 2.48 eV with the supercell's settings. Unless it is said below, a deep level stays put while those edges move, so its depth changes by that edge's shift.", "With r²SCAN, VASP also relaxed the states that are stable or nearly so in a larger supercell, of 234 atoms whose images lie 13.5 Å apart, and corrected them likewise. That changed their energies by −0.04 eV at 0 and −0.06 eV at −1. The results include those changes, while the structures and the relaxation that follows a capture are the first cell's. Any other charge takes the change of the nearest one that was repeated. Counting from the valence-band top, the first cell alone gave (0/−1) at 3.29 eV.", "At a charge of −1, with one unpaired electron and 65% of the atoms' spin on one Pd, it has 6 O at 1.99 to 2.06 Å, where Ge had 6 O at 1.88 to 1.91 Å. At a charge of 0, it has 6 O at 1.96 Å, where Ge had 6 O at 1.88 to 1.91 Å.", "At a charge of −1 the defect can capture a hole from the valence-band top, which frees 3.27 eV. The atoms then move, by 1.0 amu^½ Å in mass-weighted distance, and give 0.91 eV to phonons, so the emission peaks at 2.36 eV. Of that relaxation, 0.33 eV is the correction for the cell's size, mostly for the ions' polarisation beyond it. The motion and its forces are only those within the cell. By the forces that set off that motion, the phonons' mean energy is 88 meV, and so the Huang–Rhys factor is 10. That makes the band 0.67 eV wide at half its height in the cold, and 0.69 eV at 300 K. The two states' parabolas cross 1.5 eV up, which is the classical barrier to capture without light. Any error in HSE06's gap passes into these energies. Stiff modes rule the phonons' mean energy, so the Huang–Rhys factor is a lower bound. This isn't the light of a transition within Pd's own d or f shells, which wasn't calculated. In our tests of an earlier version of this method in GaN, emission peaks were 0.15 to 0.9 eV too low, or 4 to 26% of its gap.", "Where Pd has a partly filled d or f shell, its levels are less sure, since r²SCAN misplaces such a shell.", "With the Fermi level at the valence-band top, the formation energy is 3.08 eV at a charge of +2. By these runs that charge is never stable, and in a larger cell the defect may not keep it.", "O₂ is taken as no richer than at 1000 K and 1 bar, and all else is at 0 K.", "HSE06 often makes so wide a gap too narrow, by a few tenths of an eV or, in the widest, by over 2 eV, so levels may lie further from one edge or both than is given, and one just inside the true gap may be missed. The edges' error also passes into the formation energies of charged states, and of those with a shallow or localised carrier.", "The chemical potentials rest on energies at 0 K in r²SCAN, by our DFT code, of the elements, the host and any competing phases, each relaxed within its symmetry and searched for lower magnetic states in small cells. Those phases were picked from lists of known and predicted crystals by earlier calculations and learned potentials' estimates, so one may have been missed. Unmeasured cells that seem to be only the host with a little of the guest weren't counted."], "on HSE06": ["Our DFT code then relaxed the perfect cell and four of the defect's structures in HSE06, on the same lattice. The perfect cell's atoms moved by up to 0.01 Å, which gained 0.04 eV, and the defect's structures were given the same moves beforehand. The valence-band top and the gap of 3.78 eV are HSE06's by our DFT code for the crystal's own cell, whose atoms were relaxed likewise, but on a k-mesh and with its symmetry kept. That widened the gap by 0.02 eV.", "At each structure's end our DFT code searched for a lower electronic state, with the net spin free. The atoms were held in that search, so it can miss a state that is lower only once they have moved. For the states that count it found none more than 0.03 eV lower.", "With r²SCAN, VASP also relaxed the states that are stable or nearly so in a larger supercell, of 234 atoms whose images lie 13.5 Å apart, and corrected them likewise. That changed their energies by −0.04 eV at 0 and −0.06 eV at −1. HSE06 wasn't run in that cell, and its energies at those charges are given the same changes. Any other charge takes the change of the nearest one that was repeated.", "As the Fermi level rises through the gap, the defect's charge goes from 0 to −1. (0/−1) lies 2.90 eV above the valence-band top and 0.88 eV below the conduction-band bottom. No positive state was found to be stable in the gap.", "Counting from the valence-band top, the study from r²SCAN's energies, in HSE06's gap of 3.76 eV on r²SCAN's structure, has (0/−1) at 3.27 eV.", "At a charge of −1, with one unpaired electron and 65% of the atoms' spin on one Pd, it has 6 O at 1.97 to 2.08 Å, where Ge had 6 O at 1.87 to 1.92 Å. At a charge of 0, it has 6 O at 1.94 Å, where Ge had 6 O at 1.87 to 1.92 Å.", "The defect's own relaxation in HSE06 gained 0.12 eV at +2, 0.01 eV at 0, 0.01 eV at −1 and 0.03 eV at −2.", "At a charge of −1 the defect can capture a hole from the valence-band top, which frees 2.90 eV. The atoms then move, by 1.1 amu^½ Å in mass-weighted distance, and give 1.00 eV to phonons, so the emission peaks at 1.90 eV. Of that relaxation, 0.34 eV is the correction for the cell's size, mostly for the ions' polarisation beyond it. The motion and its forces are only those within the cell. By the forces that set off that motion, the phonons' mean energy is 85 meV, and so the Huang–Rhys factor is 12. That makes the band 0.69 eV wide at half its height in the cold, and 0.71 eV at 300 K. The two states' parabolas cross 0.90 eV up, which is the classical barrier to capture without light. Any error in HSE06's gap passes into these energies. Stiff modes rule the phonons' mean energy, so the Huang–Rhys factor is a lower bound. This isn't the light of a transition within Pd's own d or f shells, which wasn't calculated. This hybrid's light, as it's calculated here, wasn't checked against measurement.", "Where Pd has a partly filled d or f shell, its levels are less sure, since its starting structures and spins come from semilocal functionals, and a hybrid too can misplace such a shell.", "HSE06 often makes so wide a gap too narrow, by a few tenths of an eV or, in the widest, by over 2 eV, so levels may lie further from one edge or both than is given, and one just inside the true gap may be missed."], "on DD-RSH-CAM": ["Our DFT code then relaxed the perfect cell and four of the defect's structures in DD-RSH-CAM, on the same lattice. The perfect cell's atoms moved by up to 0.01 Å, which gained 0.12 eV, and the defect's structures were given the same moves beforehand. The valence-band top and the gap of 5.19 eV are DD-RSH-CAM's by our DFT code for the crystal's own cell, whose atoms were relaxed likewise, but on a k-mesh and with its symmetry kept. That widened the gap by 0.04 eV. DD-RSH-CAM's share of exact exchange falls from 100% at short range to 25% at long range, which is the inverse of the crystal's electronic permittivity, and is half way between at 0.3 Å.", "At a charge of +2, some of the holes are in a bond between the host's own O atoms. In DD-RSH-CAM the lowest such bond that we found in the perfect crystal, calculated likewise, has its own level (+2/0) 0.50 eV above the valence-band top. The defect's state in DD-RSH-CAM lies 0.66 eV higher than it would with such holes in such bonds far away (by that bond's energy in the first supercell), so they are taken as the host's, and that method counts no charge from +2 up. Whether a charge more positive than 0 is stable isn't known.", "At each structure's end our DFT code searched for a lower electronic state, with the net spin free. The atoms were held in that search, so it can miss a state that is lower only once they have moved. For the states that count it found none more than 0.03 eV lower.", "With r²SCAN, VASP also relaxed the states that are stable or nearly so in a larger supercell, of 234 atoms whose images lie 13.5 Å apart, and corrected them likewise. That changed their energies by −0.04 eV at 0 and −0.06 eV at −1. DD-RSH-CAM wasn't run in that cell, and its energies at those charges are given the same changes. Any other charge takes the change of the nearest one that was repeated.", "As the Fermi level rises through the gap, the defect's charge seems to go from +2 to 0, then −1, then −2. (+2/0) isn't settled, and came out 0.16 eV above the valence-band top and 5.03 eV below the conduction-band bottom. It takes more than one electron at once, and there the charge +1 lies at most 0.16 eV higher (which is what a free hole adds to the charge of 0), so the size of any negative U isn't known. (0/−1) lies 3.49 eV above the valence-band top and 1.71 eV below the conduction-band bottom. (−1/−2) lies 4.31 eV above the valence-band top and 0.88 eV below the conduction-band bottom.", "Counting from the valence-band top, the study from r²SCAN's energies, in HSE06's gap of 3.8 eV, has (0/−1) at 3.27 eV. That puts (0/−1) 0.48 eV below HSE06's conduction-band bottom.", "At a charge of −2, with two unpaired electrons and 74% of the atoms' spin on one Pd, it has 6 O at 2.10 Å, where Ge had 6 O at 1.87 to 1.92 Å. At a charge of −1, with one unpaired electron and 69% of the atoms' spin on one Pd, it has 6 O at 1.97 to 2.09 Å, where Ge had 6 O at 1.87 to 1.92 Å. At a charge of 0, it has 6 O at 1.95 Å, where Ge had 6 O at 1.87 to 1.92 Å. At a charge of +2, it has 6 O at 1.88 to 1.97 Å, where Ge had 6 O at 1.87 to 1.92 Å, and one O atom has moved 0.9 Å off its site, and two O have formed a bond of 1.40 Å.", "The defect's own relaxation in DD-RSH-CAM gained 0.23 eV at +2, 0.02 eV at 0, 0.02 eV at −1 and 0.06 eV at −2.", "At a charge of −1 the defect can capture a hole from the valence-band top, which frees 3.49 eV. The atoms then move, by 1.3 amu^½ Å in mass-weighted distance, and give 1.12 eV to phonons, so the emission peaks at 2.37 eV. Of that relaxation, 0.34 eV is the correction for the cell's size, mostly for the ions' polarisation beyond it. The motion and its forces are only those within the cell. By the forces that set off that motion, the phonons' mean energy is 85 meV, and so the Huang–Rhys factor is 13. That makes the band 0.73 eV wide at half its height in the cold, and 0.75 eV at 300 K. The two states' parabolas cross 1.2 eV up, which is the classical barrier to capture without light. Any error in DD-RSH-CAM's gap passes into these energies. Stiff modes rule the phonons' mean energy, so the Huang–Rhys factor is a lower bound. This isn't the light of a transition within Pd's own d or f shells, which wasn't calculated. This hybrid's light, as it's calculated here, wasn't checked against measurement.", "Where Pd has a partly filled d or f shell, its levels are less sure, since its starting structures and spins come from semilocal functionals, and a hybrid too can misplace such a shell. That near the valence-band top, and at so high a charge, (+2/0) may not lie in the gap at all, given the error of the correction for the cell's size.", "In our tests on oxides of Zn, Cd or main-group metals, DD-RSH-CAM's gap was usually wider than the measured one, in nine of them by 0.7 eV on average. So this gap may be too wide, and levels may lie nearer one edge or both than is given."]}, "run_times": ["HSE06 single point, with a search for lower states, in our DFT code, 2 runs (96 atoms): 176 to 311 s each on 8 vCPUs (AMD EPYC).", "HSE06 relaxation, with a search for lower states, in our DFT code, 5 runs (96 atoms): 208 to 2,568 s each on 8 vCPUs (AMD EPYC, Intel Xeon).", "HSE06 band edges of the host in our DFT code (6 atoms): 5 s on 16 vCPUs (AMD EPYC).", "HSE06 relaxation of the host's own cell in our DFT code (6 atoms): 18 s on 8 vCPUs (AMD EPYC).", "HSE06 band edges of the host in our DFT code (6 atoms): 11 s on 8 vCPUs (AMD EPYC).", "DD-RSH-CAM single point, with a search for lower states, in our DFT code, 2 runs (96 atoms): 358 to 430 s each on 8 vCPUs (AMD EPYC).", "DD-RSH-CAM relaxation, with a search for lower states, in our DFT code, 5 runs (96 atoms): 293 to 1,652 s each on 8 vCPUs (AMD EPYC, Intel Xeon).", "DD-RSH-CAM band edges of the host in our DFT code (6 atoms): 8 s on 16 vCPUs (AMD EPYC).", "DD-RSH-CAM relaxation of the host's own cell in our DFT code (6 atoms): 23 s on 8 vCPUs (AMD EPYC).", "DD-RSH-CAM band edges of the host in our DFT code (6 atoms): 26 s on 8 vCPUs (AMD EPYC).", "HSE06 single point of a reference in our DFT code, 2 runs (1 to 2 atoms): 20 to 21 s each on 8 vCPUs (AMD EPYC).", "r²SCAN single point, with a search for lower states, in our DFT code, 3 runs (96 atoms): 49 to 77 s each on 8 vCPUs (AMD EPYC).", "r²SCAN single point of a reference in our DFT code, 2 runs (1 to 2 atoms): 3 to 4 s each on 8 vCPUs (AMD EPYC).", "G₀W₀ of the host in our DFT code (6 atoms): 15 s on 16 vCPUs (Intel Xeon).", "G₀W₀ of a doped supercell in our DFT code (96 atoms): 54 s on 16 vCPUs (AMD EPYC)."]}